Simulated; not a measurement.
{"formula": "C7H7NO5U", "space_group": "P-1", "property": "orbital make-up of the electronic states", "method": {"name": "r²SCAN+rVV10, with Löwdin's projections of the states", "program": "our DFT code", "known_error": "In our tests on 61 crystals, our DFT code and VASP agreed within 0.05 eV on a centre and 1 point on a share nine times in ten, but another choice of orbitals often changes a share by 10 to 60% of itself, and typically moves a centre by 0.1 eV, or by 0.3 for an early metal's d and 0.7 for a metal's p."}, "notes": ["Our DFT code projects the states on free atoms' orbitals, made orthogonal by Löwdin's method, and our own script averages over energy, so counts and shares are approximate.", "A shell's centre is the mean energy of the middle 80% of its filled states, over all its element's atoms, and its marks are the means around their 10% and 90% points. Its count includes its share of the bonds, so a formally empty shell has one too.", "What a shell has below the lowest energy that is counted, as in the 2s bands of N, O and F, is left out, so its count can be short.", "Energies are from the valence-band top, and states are counted down to −12 eV. A shell may have gaps between its marks, so its centre is a mean and needn't be a level. Weight in a distant band can pull a mark far out, and the centre too.", "In reality the 5f states of U are much changed by spin–orbit coupling and by correlation, which are left out, so their figures are only a rough guide.", "The shares of the highest filled and the lowest empty state are means over any states that are degenerate with them. Those within 0.3 eV can differ, since a flatter band nearby can outweigh that state.", "The rest of the states lies in shells that aren't named, such as most elements' outer s, or in no orbital, as between the atoms. Most metals' empty p shells aren't projected on, so their neighbours' counts and shares take in part of that weight.", "The d shell of U is wide enough to take in part of the neighbours' states, so its weight in the filled states can be too high.", "The remaining notes are on the crystal's structure and ground state.", "The gap in r²SCAN+rVV10 is typically 20 to 30% too narrow, by our tests.", "With spin–orbit coupling a gap in r²SCAN+rVV10 is usually too narrow, so it needn't be nearer the real one than the gap without."], "values": {"filled_shells": {"N 2p": {"electrons_per_atom": 3.6, "centre_eV": -3.8, "lower_mark_eV": -9.5, "upper_mark_eV": -1.0}, "H 1s": {"electrons_per_atom": 0.6, "centre_eV": -5.22, "lower_mark_eV": -8.8, "upper_mark_eV": -2.6}, "U 6d": {"electrons_per_atom": 1.7, "centre_eV": -3.55, "lower_mark_eV": -6.6, "upper_mark_eV": -2.1}, "U 5f": {"electrons_per_atom": 2.6, "centre_eV": -1.89, "lower_mark_eV": -4.0, "upper_mark_eV": -0.6}, "C 2p": {"electrons_per_atom": 2.7, "centre_eV": -4.61, "lower_mark_eV": -8.8, "upper_mark_eV": -0.9}, "O 2p": {"electrons_per_atom": 4.6, "centre_eV": -2.85, "lower_mark_eV": -6.5, "upper_mark_eV": -1.0}}, "shares_within_0.3_eV_of_the_valence_band_top_percent": {"C 2p": 45, "O 2p": 38, "U 5f": 10, "N 2p": 2, "H 1s": 1, "the rest": 5}, "shares_within_0.3_eV_of_the_conduction_band_bottom_percent": {"U 5f": 94, "O 2p": 3, "U 6d": 1, "C 2p": 1, "the rest": 1}, "shares_of_the_highest_filled_state_percent": {"C 2p": 43, "O 2p": 39, "U 5f": 10, "N 2p": 3, "H 1s": 1, "the rest": 5}, "shares_of_the_lowest_empty_state_percent": {"U 5f": 98, "C 2p": 1}}, "structure": {"cell": {"a": 6.4, "b": 8.098, "c": 8.912, "alpha": 90.05, "beta": 96.66, "gamma": 110.37}, "sites": [["N", "2i", 0.0812, 0.4836, 0.2468], ["H", "2i", 0.0506, 0.289, 0.9159], ["H", "2i", 0.092, 0.0725, 0.2552], ["H", "2i", 0.208, 0.0838, 0.5256], ["H", "2i", 0.2851, 0.9898, 0.8982], ["H", "2i", 0.3117, 0.3789, 0.348], ["H", "2i", 0.3345, 0.4311, 0.9579], ["H", "2i", 0.4111, 0.7377, 0.9612], ["U", "2i", 0.3172, 0.7866, 0.3849], ["C", "2i", 0.0258, 0.1763, 0.2284], ["C", "2i", 0.1169, 0.5484, 0.8389], ["C", "2i", 0.1505, 0.3478, 0.2794], ["C", "2i", 0.1809, 0.8573, 0.8576], ["C", "2i", 0.188, 0.3937, 0.873], ["C", "2i", 0.2388, 0.3181, 0.7316], ["C", "2i", 0.2528, 0.7175, 0.8921], ["O", "2i", 0.0817, 0.2538, 0.6252], ["O", "2i", 0.3053, 0.9034, 0.216], ["O", "2i", 0.3173, 0.0252, 0.5292], ["O", "2i", 0.3217, 0.6555, 0.5449], ["O", "2i", 0.4358, 0.3212, 0.7294]], "relaxed_in": "r²SCAN+rVV10", "starting_structure": "a measured one from the Crystallography Open Database"}, "ground_state": {"method": "r²SCAN+rVV10", "program": "our DFT code", "energy_above_hull_meV_per_atom": 173, "magnetic_order": "none"}, "run_times": {"this_property": ["Our DFT code, r²SCAN+rVV10 single point with density of states (42 atoms, 60 k-points, 560-point k-mesh for the density of states): 1.9 min on 16 vCPUs (AMD EPYC)."]}}